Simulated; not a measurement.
{"material": "amorphous SiO₂/largely crystalline HfO₂ with an oxide layer of 50% Mg and 50% Zr", "family": "dipole layers between amorphous silica and largely crystalline hafnia", "design": {"dopant": "Zr", "codopant": "Mg", "share": 50}, "added_cations_1e14_per_cm2": {"Mg": 3.63, "Zr": 3.63}, "method": "Learned potentials made this structure. NEP89 quenched the two films, and PET-MAD relaxed them, and then, with every mass set to 25 u, melted the middle of the stack at 5000 K, held it at 3200 K for 4.5 ps, cooled it to 1400 K in 9 ps and then to 100 K, and relaxed it. r²SCAN at 500 eV (PAW, Γ point, dipole correction) then relaxed it for up to 12 steps, towards 0.12 eV/Å. Atoms tagged 0 stayed where the potentials put them, and those tagged 2 moved as one body. The undoped stacks' and crystalline oxides' values were calculated beforehand in the DFT code, with the same PAW files. A threshold shift is the vacuum step of a blank, which is the same stack with a layer of HfO₂, less this stack's.", "check_against_measurements": "This method missed its check: for six elements, differences between mean shifts were 0.32 V off, where 0.25 was allowed and predicting no change gives 0.44. That supports a large change's direction, and not its size. The other quantities are unchecked. No measured shift was compared for Zr.", "limits": "There is no silicon channel, gate metal or fixed charge, and the layer was put at the interface by hand. The potentials have no explicit long-range electrostatics. PET-MAD's energies favour large dipoles more than r²SCAN's do, so it probably exaggerates differences between layers. The slab's free faces can set its gap. The melt's height is fixed by an assumed volume for each oxide, which the added thickness mostly repeats.", "note": "This is one small glass. Its step scatters from glass to glass by 0.6 to 1.2 V, depending on the layer, so only the mean of many is a prediction. A state's shares are as the DFT code divides it among the atoms, and another division would give other shares.", "zero_of_the_shifts": "The blank only adds HfO₂ to HfO₂, which should shift nothing, yet its vacuum step lies 0.26 ± 0.05 V from that of the stack with no layer, for an unknown cause. So the zero of these shifts is unsure by about that much, and those from the blank were mostly more negative than the measured ones. This layer's mean shift is negative from the blank and positive from the stack with no layer, so the calculation doesn't show which way it moves a threshold.", "threshold_shift_of_all_cells_V": {"mean": -0.186, "standard_error": 0.068, "cells": 127, "mean_from_the_stack_with_no_layer": 0.075}, "r2SCAN": {"vacuum_step_hafnia_less_silica_eV": -2.286, "slab_gap_eV": 4.07, "highest_filled_state_shares": {"Si": 0.04, "O": 0.95, "Hf": 0.01, "Mg": 0.01, "Zr": 0.0}, "lowest_empty_state_shares": {"Si": 0.0, "O": 0.39, "Hf": 0.61, "Mg": 0.0, "Zr": 0.0}, "threshold_shift_V": 0.264, "largest_force_left_eV_per_angstrom": 0.102, "dopants": {"Mg": {"effective_coordination_number": 4.5, "oxygen_bond_angstrom": 2.05, "share_of_its_oxygens_on_Si": 0.27, "share_of_its_oxygens_on_Hf": 0.67}, "Zr": {"effective_coordination_number": 5.27, "oxygen_bond_angstrom": 2.077, "share_of_its_oxygens_on_Si": 0.4, "share_of_its_oxygens_on_Hf": 0.6}}, "Si_O_Si_bridges": 43, "oxygens_on_one_Si": 10, "O_O_bonds": 0}, "structure_from_the_learned_potentials": {"cell_angstrom": [10.5, 10.5, 29.0], "elements": "Si O Si O Si O Si Si O O O Si O Si O O O Si O O O O Si O Si O O O O Si O O O O O O Si Si Si Si Si O O O O O Si O O O O O O O O O Si O O O Si Si O O O Si O Si O O Si Si O O Hf Hf O O Hf O Hf O O O O Hf Hf O Hf O Hf O O Hf O O O O O Hf O Hf O O O O Hf O O O O Hf O O Hf O O Hf Hf O O Hf O Hf Hf O Hf O O O Hf O O O Hf O O O O O O Hf Hf O O Mg O O Zr Mg O Zr Mg O O Zr O O O Mg Zr O O O", "tags": "01010000111111011111110110011001001011101000011110000010000101001101001012122112212112211222111221112121111122121111221112221212122122122212122211111111111111111111", "positions_angstrom": [[3.743, 9.258, 7.537], [2.322, 4.947, 16.651], [0.996, 9.025, 6.695], [4.119, 0.928, 10.89], [5.669, 6.847, 7.703], [3.729, 0.395, 7.75], [1.188, 6.043, 6.376], [9.689, 3.949, 6.144], [7.963, 9.089, 12.83], [1.292, 8.498, 12.994], [9.241, 6.829, 13.582], [8.648, 1.399, 9.665], [1.82, 7.489, 10.698], [1.288, 3.47, 10.993], [6.398, 7.084, 9.128], [6.619, 6.858, 13.618], [8.259, 2.716, 10.667], [6.415, 5.204, 14.121], [0.402, 4.366, 9.981], [8.687, 0.154, 10.698], [4.894, 5.246, 14.721], [1.033, 4.267, 12.359], [3.985, 4.706, 6.497], [7.67, 1.134, 13.082], [3.768, 0.039, 12.203], [5.349, 4.508, 5.571], [6.988, 3.467, 7.405], [0.675, 1.97, 11.086], [2.318, 0.61, 12.713], [10.188, 5.199, 8.81], [9.614, 4.097, 7.772], [10.18, 0.166, 12.702], [8.946, 6.193, 9.094], [3.477, 3.138, 6.736], [3.432, 7.047, 13.246], [4.702, 2.614, 8.817], [7.011, 3.633, 11.284], [7.995, 7.463, 12.836], [4.276, 2.467, 10.384], [4.295, 1.884, 7.433], [0.993, 4.3, 13.958], [2.595, 9.152, 6.387], [4.532, 5.652, 7.747], [8.241, 4.316, 5.439], [0.747, 9.041, 8.306], [2.886, 3.308, 10.632], [2.523, 7.874, 12.158], [7.881, 7.076, 11.288], [10.123, 3.751, 14.628], [8.18, 1.117, 6.401], [0.695, 7.567, 6.028], [9.844, 1.242, 8.41], [0.072, 10.287, 6.207], [0.232, 5.026, 5.558], [1.324, 10.026, 10.549], [2.716, 5.594, 5.972], [6.854, 4.629, 6.254], [5.634, 1.477, 6.62], [7.288, 1.22, 8.812], [6.943, 4.3, 12.811], [9.772, 1.103, 6.759], [8.573, 0.062, 12.345], [5.046, 8.304, 7.2], [3.22, 8.6, 8.93], [6.966, 4.86, 10.247], [7.56, 6.308, 9.932], [6.85, 6.189, 6.763], [1.738, 8.761, 9.615], [0.929, 5.877, 7.987], [10.278, 2.436, 5.96], [0.968, 0.52, 11.784], [7.044, 1.832, 7.315], [6.966, 3.053, 17.97], [3.269, 3.073, 21.548], [5.756, 1.467, 17.338], [2.02, 6.565, 23.135], [6.123, 4.82, 23.558], [6.975, 9.021, 16.129], [3.428, 10.164, 19.419], [0.874, 4.816, 23.561], [2.021, 3.068, 23.135], [4.647, 10.094, 17.702], [8.518, 3.067, 21.549], [6.945, 6.406, 17.668], [1.911, 9.608, 18.185], [9.932, 8.316, 22.03], [7.27, 3.068, 23.135], [7.174, 8.401, 19.138], [3.044, 2.946, 19.448], [0.876, 8.316, 23.555], [4.683, 8.32, 22.03], [5.798, 10.069, 21.745], [4.586, 4.758, 19.875], [5.834, 4.805, 18.242], [4.561, 1.356, 19.84], [0.876, 1.318, 23.558], [8.517, 6.571, 21.548], [9.467, 1.41, 19.761], [1.268, 5.843, 14.415], [5.814, 8.149, 17.401], [3.317, 4.821, 23.507], [8.386, 6.653, 19.238], [0.546, 6.564, 21.745], [2.173, 0.884, 16.345], [4.2, 8.29, 19.848], [9.834, 4.82, 19.883], [8.472, 9.957, 19.474], [1.546, 2.908, 17.849], [0.548, 3.068, 21.744], [3.267, 10.067, 21.547], [9.771, 9.858, 17.902], [9.933, 4.816, 22.032], [9.477, 3.874, 17.6], [7.273, 4.897, 19.667], [0.806, 0.924, 17.833], [4.337, 3.119, 17.799], [8.568, 1.321, 23.506], [2.019, 10.066, 23.132], [8.505, 10.349, 16.287], [1.657, 6.864, 18.587], [4.718, 1.825, 15.62], [9.933, 1.318, 22.031], [6.125, 1.318, 23.56], [7.269, 6.569, 23.134], [8.568, 3.289, 19.364], [3.318, 8.318, 23.505], [3.302, 6.43, 19.452], [3.317, 1.32, 23.5], [9.683, 8.284, 19.924], [8.564, 4.819, 23.503], [4.683, 4.819, 22.031], [1.991, 1.197, 19.58], [8.568, 8.318, 23.507], [8.517, 10.07, 21.549], [0.746, 5.046, 18.101], [5.797, 3.068, 21.746], [3.268, 6.568, 21.548], [6.126, 8.321, 23.557], [7.331, 0.387, 18.124], [0.544, 10.067, 21.745], [7.332, 4.593, 15.316], [4.685, 1.318, 22.029], [7.271, 10.068, 23.136], [5.796, 6.57, 21.744], [5.548, 2.939, 11.26], [5.046, 8.304, 13.801], [4.447, 6.381, 17.753], [9.746, 9.239, 15.28], [8.707, 3.185, 15.866], [2.98, 9.486, 16.379], [4.435, 8.099, 15.722], [3.173, 6.348, 15.383], [6.064, 1.235, 14.149], [7.254, 1.498, 15.775], [9.8, 1.489, 16.498], [2.934, 2.775, 16.117], [9.785, 6.57, 17.811], [4.856, 10.371, 13.398], [2.058, 4.688, 19.643], [0.419, 8.225, 18.114], [0.282, 7.783, 14.49], [1.817, 7.907, 15.886], [2.256, 3.384, 14.408], [3.647, 8.99, 11.722]]}, "structure_after_r2SCAN": {"cell_angstrom": [10.5, 10.5, 29.0], "elements": "Si O Si O Si O Si Si O O O Si O Si O O O Si O O O O Si O Si O O O O Si O O O O O O Si Si Si Si Si O O O O O Si O O O O O O O O O Si O O O Si Si O O O Si O Si O O Si Si O O Hf Hf O O Hf O Hf O O O O Hf Hf O Hf O Hf O O Hf O O O O O Hf O Hf O O O O Hf O O O O Hf O O Hf O O Hf Hf O O Hf O Hf Hf O Hf O O O Hf O O O Hf O O O O O O Hf Hf O O Mg O O Zr Mg O Zr Mg O O Zr O O O Mg Zr O O O", "tags": "01010000111111011111110110011001001011101000011110000010000101001101001012122112212112211222111221112121111122121111221112221212122122122212122211111111111111111111", "positions_angstrom": [[3.743, 9.258, 7.537], [2.936, 5.046, 16.433], [0.996, 9.025, 6.695], [4.202, 0.983, 10.85], [5.669, 6.847, 7.703], [3.729, 0.395, 7.75], [1.188, 6.043, 6.376], [9.689, 3.949, 6.144], [8.049, 9.099, 12.815], [1.556, 8.51, 12.976], [9.514, 6.889, 13.46], [8.669, 1.374, 9.626], [1.886, 7.525, 10.681], [1.415, 3.566, 10.96], [6.398, 7.084, 9.128], [6.88, 6.791, 13.597], [8.353, 2.706, 10.606], [6.642, 5.16, 14.097], [0.422, 4.346, 9.955], [8.777, 0.088, 10.6], [5.083, 5.142, 14.542], [1.312, 4.528, 12.238], [3.985, 4.706, 6.497], [7.838, 1.177, 12.865], [3.901, 0.073, 12.143], [5.349, 4.508, 5.571], [6.988, 3.467, 7.405], [0.83, 2.071, 11.2], [2.456, 0.586, 12.703], [10.188, 5.199, 8.81], [9.614, 4.097, 7.772], [10.301, 0.134, 12.612], [8.946, 6.193, 9.094], [3.477, 3.138, 6.736], [3.722, 7.077, 13.093], [4.702, 2.614, 8.817], [7.142, 3.602, 11.299], [8.205, 7.47, 12.794], [4.365, 2.524, 10.387], [4.295, 1.884, 7.433], [1.26, 4.408, 13.829], [2.595, 9.152, 6.387], [4.532, 5.652, 7.747], [8.241, 4.316, 5.439], [0.747, 9.041, 8.306], [2.999, 3.39, 10.593], [2.726, 7.893, 12.066], [7.965, 7.161, 11.244], [10.306, 3.911, 14.34], [8.18, 1.117, 6.401], [0.695, 7.567, 6.028], [9.844, 1.242, 8.41], [0.072, 10.287, 6.207], [0.232, 5.026, 5.558], [1.421, 10.104, 10.502], [2.716, 5.594, 5.972], [6.854, 4.629, 6.254], [5.634, 1.477, 6.62], [7.288, 1.22, 8.812], [7.208, 4.179, 12.876], [9.772, 1.103, 6.759], [8.709, 0.026, 12.239], [5.046, 8.304, 7.2], [3.22, 8.6, 8.93], [7.036, 4.894, 10.351], [7.579, 6.335, 9.938], [6.85, 6.189, 6.763], [1.752, 8.793, 9.604], [0.929, 5.877, 7.987], [10.278, 2.436, 5.96], [1.108, 0.57, 11.771], [7.044, 1.832, 7.315], [7.673, 3.137, 17.706], [4.109, 3.215, 21.192], [6.301, 1.6, 17.156], [2.86, 6.707, 22.779], [6.963, 4.961, 23.202], [7.444, 9.224, 15.922], [4.098, 10.31, 19.088], [1.714, 4.958, 23.205], [2.861, 3.209, 22.779], [5.233, 10.255, 17.373], [9.358, 3.208, 21.193], [7.617, 6.656, 17.376], [2.529, 9.782, 17.952], [10.772, 8.457, 21.674], [8.11, 3.209, 22.779], [7.884, 8.55, 18.89], [3.765, 3.12, 19.133], [1.716, 8.458, 23.199], [5.523, 8.461, 21.674], [6.637, 10.211, 21.389], [5.375, 4.917, 19.514], [6.597, 4.965, 17.775], [5.335, 1.494, 19.44], [1.715, 1.459, 23.202], [9.357, 6.712, 21.192], [10.293, 1.55, 19.385], [1.594, 5.888, 14.422], [6.35, 8.304, 17.194], [4.156, 4.962, 23.151], [9.099, 6.834, 18.897], [1.386, 6.706, 21.389], [2.699, 1.065, 16.118], [4.992, 8.42, 19.412], [10.596, 4.954, 19.563], [9.181, 10.077, 19.158], [2.15, 3.072, 17.632], [1.388, 3.209, 21.388], [4.107, 10.208, 21.191], [10.407, 9.98, 17.563], [10.773, 4.957, 21.676], [10.11, 4.071, 17.296], [8.031, 5.064, 19.263], [1.387, 1.102, 17.642], [4.997, 3.303, 17.488], [9.407, 1.463, 23.15], [2.859, 10.208, 22.776], [9.005, 10.511, 16.064], [2.354, 7.001, 18.322], [5.202, 1.921, 15.429], [10.773, 1.46, 21.675], [6.965, 1.459, 23.204], [8.109, 6.71, 22.778], [9.281, 3.443, 19.039], [4.157, 8.459, 23.149], [4.039, 6.537, 19.109], [4.157, 1.461, 23.144], [10.439, 8.422, 19.585], [9.404, 4.96, 23.147], [5.523, 4.96, 21.675], [2.735, 1.367, 19.313], [9.408, 8.46, 23.151], [9.357, 10.211, 21.193], [1.409, 5.192, 17.852], [6.636, 3.21, 21.39], [4.108, 6.71, 21.192], [6.966, 8.462, 23.202], [7.933, 0.539, 17.936], [1.384, 10.208, 21.389], [7.446, 4.668, 15.449], [5.525, 1.459, 21.673], [8.111, 10.21, 22.78], [6.636, 6.711, 21.388], [5.644, 2.975, 11.275], [5.37, 8.408, 13.543], [5.11, 6.473, 17.368], [10.113, 9.341, 15.021], [9.1, 3.27, 15.723], [3.476, 9.678, 16.05], [4.876, 8.228, 15.482], [3.596, 6.515, 15.204], [6.347, 1.248, 13.996], [7.728, 1.606, 15.537], [10.285, 1.674, 16.298], [3.473, 2.955, 15.838], [10.464, 6.728, 17.432], [5.03, 10.428, 13.3], [2.803, 4.846, 19.372], [1.153, 8.356, 17.704], [0.567, 7.771, 14.455], [2.209, 8.077, 15.758], [2.425, 3.372, 14.255], [3.817, 9.035, 11.615]]}, "run_times": ["melt and quench of 2 cells with the learned potential PET-MAD, 64 runs (164 atoms): 2,145 to 4,724 s each on 4 vCPUs (AMD EPYC, Intel Xeon).", "r²SCAN relaxation, 127 runs (164 atoms): 98 to 1,416 s each on 16 vCPUs (AMD EPYC, Intel Xeon).", "HSE06 single point, 4 runs (164 atoms): 370 to 740 s each on 16 vCPUs (AMD EPYC, Intel Xeon)."]}